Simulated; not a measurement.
{"formula": "Pd8SnGe2", "space_group": "Immm", "property": "relaxed structure and formation energy", "method": {"name": "r²SCAN", "program": "dft", "known_error": "On alloys and other crystals with few anions or none in our tests, it missed measured formation enthalpies by 0.05 eV per atom and volumes by 1.5% on average. Its competing phases and elements may have used any of our builds. Put on one zero, their energies agreed within 0.13 meV per atom in nine of ten, but about one magnetic run in fifty ended in another state."}, "notes": ["A learned potential took the relaxation's first steps, and DFT finished it. No distortion of lower symmetry was looked for, except any that an order of spins or orbitals brings, so the crystal may be unstable against one.", "The values with spin–orbit coupling rest on a further run, with no atom moved. All the others leave it out.", "The hull is built from a list of measured and predicted phases of these elements, in the same method. Most of those were relaxed by a learned potential and then loosely by DFT, which in a few left the potential's cell as it was.", "In our tests the cohesive energies of 22 transition metals missed by 0.4 eV per atom on average, and a compound carries its elements' errors in proportion.", "The states at the Fermi level are averaged over about 0.1 eV.", "A label such as Pd1 counts that element's sites, in the structure's order.", "The formation energy is relative to fcc Pd (ferromagnetic in r²SCAN, unlike the real metal; the moments lower that metal by about 10 meV per Pd atom), grey Sn and diamond Ge.", "Our list of phases has no other structure of this formula, so none was compared.", "r²SCAN puts grey tin, the reference for Sn, about 0.1 eV per atom too far below white tin, the metal (against the real difference in Mehl et al., arXiv:2010.07168). So a metal's formation energy can be about 0.1 eV too high for each Sn atom, as our fit to measured intermetallics also finds, with a wide scatter. That changes its energy above the hull only where elemental Sn is a competing phase."], "values": {"formation_energy_eV_per_atom": -0.454, "energy_above_hull_meV_per_atom": 38, "cohesive_energy_eV_per_atom": 4.44, "band_gap_eV": 0.0, "states_at_fermi_level_per_eV_per_atom": 0.28, "unenhanced_sommerfeld_coefficient_mJ_per_K2_per_mol_of_atoms": 0.65, "density_g_per_cm3": 10.79, "volume_Å3_per_atom": 15.61, "magnetic_order": "none", "formation_energy_with_spin_orbit_eV_per_atom": -0.449, "band_gap_with_spin_orbit_eV": 0.0, "states_at_fermi_level_with_spin_orbit_per_eV_per_atom": 0.28, "dimensions_of_bonding": 3, "is_polar": false, "nearest_neighbours_Å": {"Pd–Ge": 2.53, "Pd–Sn": 2.69}, "neighbours": {"Pd1": "2 Ge at 2.58 Å, 7 Pd (1 at 2.79, 2 at 2.82 and 4 at 2.84 Å) and 2 Sn at 2.93 Å", "Pd2": "2 Sn at 2.69 Å, 8 Pd (2 at 2.75, 4 at 2.81 and 2 at 2.82 Å) and 2 Ge at 2.90 Å [cuboctahedron]", "Pd3": "3 Ge (2 at 2.53 and 1 at 2.76 Å), 8 Pd at 2.75 to 3.13 Å and 1 Sn at 2.83 Å", "Sn": "12 Pd (4 at 2.69, 4 at 2.83 and 4 at 2.93 Å) [cuboctahedron]", "Ge": "10 Pd at 2.53 to 2.90 Å"}, "shortest_distances_of_other_pairs_Å": {"Sn–Ge": 3.93, "Sn–Sn": 3.96, "Ge–Ge": 3.96}, "lowest_mixture_of_other_formulas": [{"formula": "Pd5SnGe", "space_group": "P4/mmm", "share_of_atoms": 0.636, "formation_energy_eV_per_atom": -0.523, "structure_is_by_analogy": true}, {"formula": "Pd3Ge", "space_group": "Pnma", "share_of_atoms": 0.364, "formation_energy_eV_per_atom": -0.439, "structure_is_by_analogy": true}], "energy_above_that_mixture_meV_per_atom": 38}, "structure": {"cell": {"a": 3.959, "b": 7.104, "c": 12.209}, "sites": [["Pd", "4g", 0, 0.3036, 0], ["Pd", "4i", 0, 0, 0.1487], ["Pd", "8l", 0, 0.2205, 0.3343], ["Sn", "2b", 0, 0.5, 0.5], ["Ge", "4j", 0.5, 0, 0.3223]], "relaxed_in": "r²SCAN", "before_relaxation": {"source": "a calculated one from the Alexandria database", "space_group": "Immm", "cell": {"a": 4.04, "b": 7.156, "c": 12.199}, "sites": [["Pd", "4g", 0, 0.3051, 0], ["Pd", "4i", 0, 0, 0.1473], ["Pd", "8l", 0, 0.2204, 0.3345], ["Sn", "2b", 0, 0.5, 0.5], ["Ge", "4j", 0.5, 0, 0.3197]]}}, "notes_on_the_results": {"notes": ["No lower state came from starting with parallel spins."]}, "run_times": {"relaxation_and_ground_state": ["The learned potential PET-MAD, first guess at the structure, which DFT may not use (11 atoms): 9 s on 4 vCPUs (Intel Xeon).", "r²SCAN single point, 5 runs (11 atoms): from 8 s (192 k-points, light settings) to 21 s (192 k-points, spin-polarised, light settings) on 4 vCPUs, summing to 78 s.", "r²SCAN relaxation, 2 runs (11 atoms): 14 s (540 k-points, 4 steps) and 16 s (240 k-points, 6 steps) on 16 vCPUs (Intel Xeon).", "r²SCAN single point with band energies (11 atoms, 300 k-points, bands at 233 k-points): 15 s on 16 vCPUs (Intel Xeon).", "r²SCAN single point with density of states (11 atoms, 135 k-points, 1,080-point k-mesh for the density of states): 16 s on 16 vCPUs (Intel Xeon).", "r²SCAN+SOC single point with density of states (11 atoms, 135 k-points, 1,080-point k-mesh for the density of states): 52 s on 16 vCPUs (Intel Xeon).", "Together these used 36 vCPU-minutes."]}}